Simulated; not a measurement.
{"formula": "Ca2MgZn4In3", "space_group": "P-4m2", "property": "plasma frequency and Fermi velocity", "method": {"name": "r²SCAN", "program": "The DFT code and BoltzTraP2 26.3.1", "known_error": "In our tests on 28 metals, its plasma frequencies missed the measured ones by 13% in the median and were mostly too high, most of all in the magnets Fe and FeSn, at 1.7 and 2.6 times the measured."}, "notes": ["BoltzTraP2 interpolated the bands from 243 irreducible k-points. The sums over the Fermi surface are at 300 K, without spin–orbit coupling. The plasma frequency is Drude's, unscreened. All electrons are taken to have one mean free path λ, which isn't calculated. Correlations that make electrons heavier are left out."], "structure": {"cell": {"a": 4.381, "c": 11.673}, "sites": [["Ca", "2g", 0, 0.5, 0.2541], ["Mg", "1a", 0, 0, 0], ["Zn", "1c", 0.5, 0.5, 0.5], ["Zn", "1d", 0, 0, 0.5], ["Zn", "2g", 0, 0.5, 0.8587], ["In", "1b", 0.5, 0.5, 0], ["In", "2g", 0, 0.5, 0.6359]], "relaxed_in": "r²SCAN", "starting_structure": "a calculated one from the Alexandria database"}, "values": {"plasma_frequency_eV": 5.37, "rms_fermi_velocity_1e5_m_per_s": 7.91, "resistivity_times_mean_free_path_1e-16_ohm_m2": 14.0, "lowest_plasma_frequency_eV": 4.86, "highest_plasma_frequency_eV": 5.61, "resistivity_times_mean_free_path_along_best_axis_1e-16_ohm_m2": 12.5, "resistivity_times_mean_free_path_along_worst_axis_1e-16_ohm_m2": 18.2}, "ground_state": {"method": "r²SCAN", "program": "dft", "energy_above_hull_meV_per_atom": 97, "magnetic_order": "none"}, "notes_on_the_results": {"notes": ["The plasma frequency is 5.61 eV in the ab plane and 4.86 along c, with a root mean square of 5.37. On their own k-mesh, these sums have 0.40 states per eV and atom at the Fermi level.", "The resistivity times λ is 12.5 × 10⁻¹⁶ Ω m² in the ab plane and 18.2 along c, with a harmonic mean of 14.0."]}, "run_times": {"this_property": ["r²SCAN single point with band energies (10 atoms, 196 k-points, bands at 45 k-points): 20 s on 4 vCPUs (AMD EPYC).", "r²SCAN single point with band energies, 4 runs (10 atoms, 196 k-points): from 13 s (bands at 243 k-points) to 36 s (bands at 320 k-points) on 16 vCPUs (AMD EPYC), summing to 98 s.", "BoltzTraP2, band interpolation and Boltzmann transport, 3 runs (10 atoms, 7 bands): from 8 s (45 irreducible k-points) to 10 s (105 irreducible k-points) on 4 vCPUs (AMD EPYC), summing to 26 s.", "Together these used 29 vCPU-minutes."]}}